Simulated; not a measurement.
{"formula": "BaSO4", "space_group": "Cmcm", "property": "large polarons", "method": {"name": "r²SCAN, by Fröhlich's model and Feynman's solution of it, from the band masses, the Born charges and the vibrations at Γ", "program": "dft", "known_error": "In our tests on six simple semiconductors and halides, the electrons' coupling lay within 20% of the value that follows from measurements in five (listed by Devreese, arXiv:cond-mat/0004497) and was half of it in CuCl (whose measured phonon we took from memory), and holes, edges of d or f bands and compounds of Pb, Bi or Po weren't tested."}, "notes": ["Masses are in electron masses, at the polar phonons' energy from each band edge, and α is the Fröhlich coupling. The model leaves out short-range forces, which can trap a carrier whatever its α.", "Here k is in the reciprocal vectors of the cell that is given.", "The remaining notes are on the crystal's structure and ground state.", "The gap in r²SCAN is typically 20 to 30% too narrow, by our tests."], "caution": "Some of these results are doubtful; see the notes after them.", "structure": {"cell": {"a": 7.614, "b": 6.875, "c": 7.793}, "sites": [["Ba", "4c", 0, 0.1728, 0.25], ["S", "4c", 0, 0.6721, 0.25], ["O", "8f", 0, 0.2002, 0.5966], ["O", "8g", 0.1574, 0.5453, 0.25]], "relaxed_in": "r²SCAN", "starting_structure": "a calculated one from the Alexandria database"}, "values": {"electron_frohlich_coupling": 3.74, "electron_polaron_binding_meV": 152, "electron_polaron_mass_m_e": 1.2, "hole_frohlich_coupling": null, "hole_polaron_binding_meV": null, "hole_polaron_mass_m_e": null, "mean_longitudinal_polar_phonon_meV": 38}, "ground_state": {"method": "r²SCAN", "program": "dft", "energy_above_hull_meV_per_atom": 46, "magnetic_order": "none"}, "notes_on_the_results": {"notes": ["ε∞ is 2.46 and ε₀ is 6.72, and 1/ε∞ − 1/ε₀, as a mean over directions, is 0.257. The longitudinal polar modes that screen most lie between 14 and 147 meV. One mean stands for them only roughly.", "Electrons, at Γ: the conductivity mass is 0.51, and α uses ⟨√m⟩² = 0.51. Summed over the polar modes, α is 3.74, and with a mean phonon of 39 meV the length √(ħ/2mω) is 13.9 Å. The polaron is bound by 152 meV, and its mass is 1.2.", "Holes, at the zone-boundary point k = (1, 0, 0): the conductivity mass is 7.1, and α uses ⟨√m⟩² = 9.5. Summed over the polar modes, α is 15.94, and with a mean phonon of 39 meV the length √(ħ/2mω) is 3.2 Å. The polaron is bound by 1160 meV, and its mass is 36000. With the band's anisotropy, the coupling is taken to add to the polaron's mass as α = 23.01 would in a round band. By direction and band, the masses run from about 2.9 to 60 or more, so one mass stands for them only roughly. The polaron's binding and mass are unsure, since so strongly coupled a carrier may well trap itself and hop, which a large polaron's model doesn't describe. None of these numbers for the holes counts as a value, since in r²SCAN another valley at the zone-boundary point k = (0.5, 0.5, 0), or a flat stretch of the band, lies within 0.05 eV of their edge, and the model leaves that out.", "The remaining notes are on the crystal's structure and ground state.", "The crystal lies 46 meV per atom above another structure of this formula, a measured one (COD 8107510) in space group Pnma."]}, "run_times": {"this_property": ["r²SCAN DFPT Γ-point phonons, permittivity and Born charges with their ground state (12 atoms, 63 k-points, further k-points of its own for the field's response): 19 s on 16 vCPUs (Intel Xeon).", "r²SCAN single point with band energies, 5 runs (12 atoms, 63 k-points): from 4 s (bands at 5 k-points) to 9 s (bands at 56 k-points) on 4 vCPUs (AMD EPYC), summing to 32 s.", "Together these used 7.2 vCPU-minutes."]}}